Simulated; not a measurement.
{"formula": "Cu2SnS3", "space_group": "Cc", "property": "the optical frequencies, with the atoms that move in each", "method": {"name": "lattice dynamics at Γ, starting from the crystal as relaxed in B3LYP", "program": "our DFT code", "as_run": ["Our DFT code calculated the vibrations at Γ by perturbation theory in B3LYP, for the relaxed crystal. The force constants come from a coarser k-mesh than usual, on which soft polar vibrations come out too soft."], "in_general": "The harmonic frequencies at the zone centre of the primitive cell are calculated in the ground state's own method and magnetic order, for a metal or an insulator. They leave out the longitudinal shift, anharmonicity and the rest of the zone, so they can't show that a crystal is stable. Against 15 or more crystals' measurements, r²SCAN's and HSE06's highest frequency was typically 2 or 3% off, more if soft. Our DFT code gives the force constants, or VASP the forces on displaced atoms, from which our own scripts take them. The scripts impose the crystal's symmetry and the acoustic sum rule, and find the modes."}, "caution": "Some of these results are doubtful; see the notes after them.", "structure": {"cell": {"a": 6.802, "b": 11.802, "c": 6.817, "beta": 109.37}, "sites": [["Cu", "4a", 0, 0.0831, 0], ["Cu", "4a", 0.0187, 0.2445, 0.4987], ["Sn", "4a", 0.0284, 0.4089, 0.0178], ["S", "4a", 0.3838, 0.086, 0.1262], ["S", "4a", 0.3853, 0.2548, 0.6334], ["S", "4a", 0.4039, 0.4159, 0.1332]], "relaxed_in": "B3LYP", "starting_structure": "a measured one from the Crystallography Open Database"}, "values": {"lowest_optical_vibration_at_Γ_in_cm⁻¹": null, "highest_vibration_at_Γ_without_the_longitudinal_shift_in_cm⁻¹": null}, "notes_on_the_results": {"notes": ["Our DFT code calculated the vibrations at Γ by perturbation theory in B3LYP, for the relaxed crystal. The force constants come from a coarser k-mesh than usual, on which soft polar vibrations come out too soft.", "This tool's values are printed only as calculated, and are too unsure to count as results. It has a soft vibration that may be polar, which may need a finer k-mesh than is used for a cell of this size.", "Optical vibrations at Γ in cm⁻¹, each with the element that has the largest share of its kinetic energy: 53 (81% Cu), 55 (79% Cu), 63 (76% Cu), 65 (87% Cu), 71 (57% Cu), 75 (73% Cu), 77 (65% Cu), 78 (70% Cu), 87 (62% Cu), 91 (57% Cu), 106 (49% Sn), 118 (56% Cu), 127 (77% Cu), 131 (78% Cu), 139 (46% Sn), 182 (90% S), 187 (85% S), 208 (75% S), 221 (79% S), 225 (81% S), 243 (83% S), 244 (92% S), 247 (96% S), 254 (89% S), 268 (88% S), 273 (94% S), 287 (86% S), 290 (92% S), 296 (97% S), 331 (89% S), 332 (88% S), 348 (79% S), 351 (79% S).", "Each element's frequency in cm⁻¹, if one of its atoms moved in every primitive cell, all in step, with the other atoms held, as a root mean square over sites and directions: Cu 103, Sn 164 and S 254. The root mean square of all the frequencies at Γ, with the three acoustic ones as zero, is 201 cm⁻¹."]}, "run_times": {"this_calculation": ["Our DFT code, B3LYP DFPT Γ-point phonons with their ground state (12 atoms, 20 k-points): 24 min on 16 vCPUs (AMD EPYC)."]}}